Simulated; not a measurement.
{"formula": "Sr3AsP2", "space_group": "P-62m", "property": "band gap", "method": {"name": "HSE06, without phonons or spin–orbit coupling, but for the values that name the coupling", "program": "dft", "known_error": "In our tests on 150 semiconductors to which it gave 1 to 4 eV, HSE06 missed the measured gap by 0.3 eV on average, and was up to about 1 eV too narrow in ionic ones."}, "notes": ["In our tests on 16 gaps under 4 eV, HSE06 with the coupling was 0.2 eV narrower than measured on average, and it can be 1 eV narrower in an ionic crystal."], "values": {"band_gap_eV": 1.07, "gap_type": "indirect", "valence_top_at": "Γ", "conduction_bottom_at": "A", "least_direct_gap_eV": 1.79, "least_direct_gap_at": "Γ", "band_gap_with_spin_orbit_eV": 1.02}, "structure": {"cell": {"a": 8.135, "c": 6.073}, "sites": [["Sr", "3f", 0.3138, 0, 0], ["Sr", "3g", 0.6379, 0, 0.5], ["As", "2e", 0, 0, 0.2967], ["P", "4h", "1/3", "2/3", 0.1918]], "relaxed_in": "r²SCAN+rVV10", "starting_structure": "a calculated one from the Open Quantum Materials Database"}, "ground_state": {"method": "r²SCAN+rVV10", "program": "dft", "energy_above_hull_meV_per_atom": 10, "band_gap_eV": 0.68, "magnetic_order": "none"}, "notes_on_the_results": {"notes": ["The gap with spin–orbit coupling is HSE06's, less the 0.05 eV that the coupling takes from the gap in r²SCAN on this structure."]}, "run_times": {"this_property": ["HSE06 single point with band energies (12 atoms, 80 k-points, bands at 4 k-points): 71 s on 16 vCPUs (AMD EPYC).", "r²SCAN single point, 2 runs (12 atoms): 15 s (36 k-points) and 22 s (150 k-points) on 4 vCPUs.", "r²SCAN single point with band energies (12 atoms, 80 k-points, bands at 64 k-points): 10 s on 16 vCPUs (AMD EPYC).", "r²SCAN single point with band energies, 2 runs (12 atoms, 80 k-points): 12 s (bands at 10 k-points) and 23 s (bands at 13 k-points) on 4 vCPUs (AMD EPYC).", "r²SCAN+SOC single point with band energies (12 atoms, 80 k-points, with a search for the band edges): 2.0 min on 16 vCPUs (AMD EPYC).", "Together these used 59 vCPU-minutes.", "Of these, the runs added for a study of the band edges with spin–orbit coupling used 40 vCPU-minutes."]}}